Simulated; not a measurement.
{"formula": "TlCl", "space_group": "Fm-3m", "property": "effective masses", "method": {"name": "r²SCAN+rVV10 without spin–orbit coupling or phonons, as the bare bands' conductivity masses, averaged over each edge's carriers at 300 K", "program": "The DFT code and BoltzTraP2 26.3.1", "known_error": "Without spin–orbit coupling, masses in compounds of Tl, Pb, Bi, Po or At can be far off, and in our tests on two lead chalcogenides were about four times the measured ones or more."}, "notes": ["The distance to the next band is the least at one k-point, among the states within 0.1 eV of the edge.", "Spin–orbit coupling on its heavy atoms can change the masses markedly.", "The remaining notes are on the crystal's structure and ground state.", "A real form can lie above another if it is made at high pressure or temperature. DFT can also misrank two forms, as r²SCAN puts rutile above anatase, and hcp Co above bcc.", "Without spin–orbit coupling, the gap in r²SCAN+rVV10 of a halide of Tl or Pb is typically about 10% too narrow.", "With spin–orbit coupling a gap in r²SCAN+rVV10 is usually too narrow, so it needn't be nearer the real one than the gap without."], "values": {"electron_mass_mₑ": 0.35, "electron_density_of_states_mass_mₑ": 0.87, "effective_density_of_conduction_states_at_300_K_per_cm3": 2e+19, "conduction_bottom_at": "L", "distance_to_the_next_conduction_band_eV": 2.49, "hole_mass_mₑ": 0.47, "hole_density_of_states_mass_mₑ": 1.1, "effective_density_of_valence_states_at_300_K_per_cm3": 3e+19, "valence_top_at": "L", "distance_to_the_next_valence_band_eV": 1.88}, "measured": ["Measured on TlCl (phase not stated): electron mass 0.551 m_e (polaron mass, at 5 K or lower, cyclotron resonance).", "Measured on TlCl (Pm-3m): electron mass 0.56 m_e (polaron mass, cyclotron resonance).", "Measured on TlCl (Pm-3m): electron mass 0.56 m_e (polaron mass, low temperature, cyclotron resonance).", "Measured on TlCl (CsCl structure, Pm-3m): hole mass 0.98 m_e (along perpendicular, polaron mass, X point).", "Measured on TlCl (phase not stated): hole mass 0.58 m_e (longitudinal, polaron mass, 100 ellipsoid, at 5 K or lower, cyclotron resonance).", "Measured on TlCl (Pm-3m): hole mass 0.98 m_e (along perpendicular to [100], polaron mass, X point, perpendicular to 100, cyclotron resonance)."], "structure": {"cell": {"a": 6.363}, "sites": [["Tl", "4a", 0, 0, 0], ["Cl", "4b", 0.5, 0.5, 0.5]], "relaxed_in": "r²SCAN+rVV10", "starting_structure": "a calculated one from the Materials Project"}, "ground_state": {"method": "r²SCAN+rVV10", "program": "dft", "energy_above_hull_meV_per_atom": 39, "magnetic_order": "none"}, "notes_on_the_results": {"notes": ["The remaining notes are on the crystal's structure and ground state.", "The crystal lies 39 meV per atom above another structure of this formula, a measured one (COD 9008794) in space group Pm-3m."]}, "run_times": {"this_property": ["r²SCAN+rVV10 single point with band energies, 6 runs (2 atoms, 5×5×5 k-mesh): from 4 s (bands at 35 k-points) to 7 s (bands at 320 k-points) on 4 vCPUs (AMD EPYC), summing to 32 s.", "BoltzTraP2, band interpolation and Boltzmann transport (2 atoms, 2 bands, 213 irreducible k-points): 20 s on 4 vCPUs (AMD EPYC).", "Together these used 3.5 vCPU-minutes."]}}